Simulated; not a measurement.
{"formula": "La6RuIr2Pt", "space_group": "R3", "property": "Bader charges", "method": {"name": "r²SCAN, with Bader's analysis of the density", "program": "our DFT code", "known_error": "In our tests on over 100 crystals, our DFT code's and VASP's mean charges of an element differed by 0.01 e in the median, and by about 0.3 e at most, in perchlorates, where our DFT code's match a calculation with all the electrons."}, "notes": ["Sites are numbered by element in the order of the structure's list, and are given only where an element's atoms differ by 0.05 e or more.", "A Bader charge is not an oxidation state: in a salt it's usually smaller, and in an alloy it also counts how the atoms share the space.", "Our own script averages the atoms' charges, and gives any maximum of the density on a bond between two like atoms of a non-metal or metalloid to those atoms.", "Electrons between the atoms, as in an electride, count as an atom's unless the density has a maximum there.", "The values leave out spin–orbit coupling."], "values": {"mean_charges_e": {"La": 1.22, "Ru": -1.75, "Ir": -1.93, "Pt": -1.72}, "charges_of_unlike_sites_e": {"Ir1": -1.96, "Ir2": -1.9}, "mean_basin_volumes_Å3": {"La": 27.5, "Ru": 32.2, "Ir": 34.4, "Pt": 34.5}}, "structure": {"cell": {"a": 7.246, "c": 19.83}, "sites": [["La", "9b", 0.004, 0.6588, 0], ["La", "9b", 0.0049, 0.3349, 0.1632], ["Ru", "3a", 0, 0, 0.4127], ["Ir", "3a", 0, 0, 0.248], ["Ir", "3a", 0, 0, 0.7501], ["Pt", "3a", 0, 0, 0.9154]], "relaxed_in": "r²SCAN", "starting_structure": "a calculated one from the Alexandria database"}, "ground_state": {"method": "r²SCAN", "program": "our DFT code", "energy_above_hull_meV_per_atom": 46, "magnetic_order": "none"}, "run_times": {"this_property": ["Our DFT code, r²SCAN single point with Bader charges (10 atoms, 7×7×7 k-mesh): 24 s on 16 vCPUs (AMD EPYC)."]}}